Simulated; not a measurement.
{"formula": "Al(OH)3", "space_group": "P2_1/c", "property": "Bader charges", "method": {"name": "r²SCAN+rVV10, with Bader's analysis of the density", "program": "our DFT code", "known_error": "In our tests on over 100 crystals, our DFT code's and VASP's mean charges of an element differed by 0.01 e in the median, and by about 0.3 e at most, in perchlorates, where our DFT code's match a calculation with all the electrons."}, "notes": ["A Bader charge is not an oxidation state: in a salt it's usually smaller, and in an alloy it also counts how the atoms share the space.", "Our own script averages the atoms' charges, and gives any maximum of the density on a bond between two like atoms of a non-metal or metalloid to those atoms.", "The remaining notes are on the crystal's structure and ground state.", "The gap in r²SCAN+rVV10 is typically 20 to 30% too narrow, by our tests."], "values": {"mean_charges_e": {"Al": 2.6, "O": -1.48, "H": 0.61}, "mean_basin_volumes_Å3": {"Al": 3.2, "O": 13.7, "H": 1.8}}, "structure": {"cell": {"a": 4.814, "b": 8.611, "c": 5.038, "beta": 107.03}, "sites": [["Al", "4e", 0.027, 0.1659, 0.0431], ["O", "4e", 0.1781, 0.669, 0.188], ["O", "4e", 0.2297, 0.5177, 0.6941], ["O", "4e", 0.2593, 0.1971, 0.8094], ["H", "4e", 0.2245, 0.5399, 0.8821], ["H", "4e", 0.3853, 0.1162, 0.7764], ["H", "4e", 0.3868, 0.6805, 0.2539]], "relaxed_in": "r²SCAN+rVV10", "starting_structure": "a calculated one from the Materials Project"}, "ground_state": {"method": "r²SCAN+rVV10", "program": "our DFT code", "energy_above_hull_meV_per_atom": 15, "magnetic_order": "none"}, "notes_on_the_results": {"notes": ["The remaining notes are on the crystal's structure and ground state.", "The crystal lies 15 meV per atom above another structure of this formula, one from the Materials Project in space group P2_12_12_1."]}, "run_times": {"this_property": ["Our DFT code, r²SCAN+rVV10 single point with Bader charges (28 atoms, 210 k-points): 13 s on 16 vCPUs (AMD EPYC)."]}}